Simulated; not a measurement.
{"formula": "Hf3Cu4Sn2", "space_group": "P-62m", "property": "plasma frequency and Fermi velocity", "method": {"name": "r²SCAN", "program": "The DFT code and BoltzTraP2 26.3.1", "known_error": "In our tests on 28 metals, its plasma frequencies missed the measured ones by 13% in the median and were mostly too high, most of all in the magnets Fe and FeSn, at 1.7 and 2.6 times the measured."}, "notes": ["BoltzTraP2 interpolated the bands from 4774 irreducible k-points. The sums over the Fermi surface are at 300 K, without spin–orbit coupling. The plasma frequency is Drude's, unscreened. All electrons are taken to have one mean free path λ, which isn't calculated. Correlations that make electrons heavier are left out."], "values": {"plasma_frequency_eV": 1.93, "rms_fermi_velocity_1e5_m_per_s": 2.59, "resistivity_times_mean_free_path_1e-16_ohm_m2": 38.1, "lowest_plasma_frequency_eV": 1.79, "highest_plasma_frequency_eV": 2.18, "resistivity_times_mean_free_path_along_best_axis_1e-16_ohm_m2": 30.1, "resistivity_times_mean_free_path_along_worst_axis_1e-16_ohm_m2": 43.9}, "structure": {"cell": {"a": 6.53, "c": 4.202}, "sites": [["Hf", "3f", 0.3963, 0, 0], ["Cu", "1a", 0, 0, 0], ["Cu", "3g", 0.7755, 0, 0.5], ["Sn", "2d", "1/3", "2/3", 0.5]], "relaxed_in": "r²SCAN", "starting_structure": "a calculated one from the Alexandria database"}, "ground_state": {"method": "r²SCAN", "program": "dft", "energy_above_hull_meV_per_atom": 62, "magnetic_order": "none"}, "notes_on_the_results": {"notes": ["The plasma frequency is 1.79 eV in the ab plane and 2.18 along c, with a root mean square of 1.93. On their own k-mesh, these sums have 0.36 states per eV and atom at the Fermi level.", "The resistivity times λ is 43.9 × 10⁻¹⁶ Ω m² in the ab plane and 30.1 along c, with a harmonic mean of 38.1."]}, "run_times": {"this_property": ["r²SCAN single point with band energies, 2 runs (9 atoms, 360 k-points): 18 s (bands at 48 k-points) and 28 s (bands at 126 k-points) on 4 vCPUs (Intel Xeon).", "r²SCAN single point with band energies, 13 runs (9 atoms, 360 k-points): from 14 s (bands at 288 k-points) to 86 s (bands at 1,194 k-points) on 16 vCPUs, summing to 8.9 min.", "BoltzTraP2, band interpolation and Boltzmann transport, 5 runs (9 atoms, 5 bands): from 2 s (48 irreducible k-points) to 32 s (1,760 irreducible k-points) on 4 vCPUs (AMD EPYC), summing to 47 s.", "BoltzTraP2, band interpolation and Boltzmann transport (9 atoms, 5 bands, 4,774 irreducible k-points): 2.0 min on 32 vCPUs (Intel Xeon).", "Together these used 3.6 vCPU-hours."]}}